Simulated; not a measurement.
{"formula": "Cs2KAl3F12", "space_group": "R-3m", "property": "orbital make-up of the electronic states", "method": {"name": "r²SCAN, with Löwdin's projections of the states", "program": "our DFT code", "known_error": "In our tests on 61 crystals, our DFT code and VASP agreed within 0.05 eV on a centre and 1 point on a share nine times in ten, but another choice of orbitals often changes a share by 10 to 60% of itself, and typically moves a centre by 0.1 eV, or by 0.3 for an early metal's d and 0.7 for a metal's p."}, "notes": ["Our DFT code projects the states on free atoms' orbitals, made orthogonal by Löwdin's method, and our own script averages over energy, so counts and shares are approximate.", "A shell's centre is the mean energy of the middle 80% of its filled states, over all its element's atoms, and its marks are the means around their 10% and 90% points. Its count includes its share of the bonds, so a formally empty shell has one too.", "What a shell has below the lowest energy that is counted, as in the 2s bands of N, O and F, is left out, so its count can be short.", "Energies are from the valence-band top, and states are counted down to −12 eV, or −17 for Cs 5p and K 3p. A shell may have gaps between its marks, so its centre is a mean and needn't be a level. Weight in a distant band can pull a mark far out, and the centre too.", "The shares of the highest filled and the lowest empty state are means over any states that are degenerate with them. Those within 0.3 eV can differ, since a flatter band nearby can outweigh that state.", "The empty d shell of Cs isn't projected on, so the other atoms' shares take in part of that weight.", "These states are calculated without spin–orbit coupling, which would split Cs 5p.", "The remaining notes are on the crystal's structure and ground state.", "The gap of a halide in r²SCAN is typically 25 to 35% too narrow, by our tests."], "caution": "Some of these results are doubtful; see the notes after them.", "values": {"filled_shells": {"Cs 5p": {"electrons_per_atom": 5.9, "centre_eV": -4.21, "lower_mark_eV": -4.5, "upper_mark_eV": -2.8}, "K 3p": {"electrons_per_atom": 6.0, "centre_eV": -8.85, "lower_mark_eV": -8.9, "upper_mark_eV": -8.8}, "Al 3p": {"electrons_per_atom": 0.5, "centre_eV": -3.51, "lower_mark_eV": -5.0, "upper_mark_eV": -1.2}, "F 2p": {"electrons_per_atom": 5.7, "centre_eV": -1.69, "lower_mark_eV": -4.3, "upper_mark_eV": -0.2}}, "shares_within_0.3_eV_of_the_valence_band_top_percent": {"F 2p": 99, "the rest": 1}, "shares_within_0.3_eV_of_the_conduction_band_bottom_percent": {"F 2p": 1, "Al 3p": 1, "the rest": 98}, "shares_of_the_highest_filled_state_percent": {"F 2p": 99, "the rest": 1}, "shares_of_the_lowest_empty_state_percent": {"the rest": 100}}, "structure": {"cell": {"a": 7.07, "c": 18.76}, "sites": [["Cs", "6c", 0, 0, 0.3829], ["K", "3a", 0, 0, 0], ["Al", "9d", 0.5, 0, 0.5], ["F", "18h", 0.1244, 0.8756, 0.1597], ["F", "18h", 0.1541, 0.8459, 0.7402]], "relaxed_in": "r²SCAN", "starting_structure": "a calculated one from the Materials Cloud three-dimensional crystals database, as copied in the data set Massive Atomic Diversity"}, "ground_state": {"method": "r²SCAN", "program": "our DFT code", "energy_above_hull_meV_per_atom": 0, "magnetic_order": "none"}, "notes_on_the_results": {"notes": ["The highest energy at which Cs 5p holds most of the states is −4.07 eV, with no empty range between that and the next filled states. The highest energy at which K 3p holds most of the states is −8.82 eV, and the next band begins 2.90 eV above that.", "The rest of the states lies in shells that aren't named, such as most elements' outer s, or in no orbital, as between the atoms. At the conduction-band bottom it is so large that the named shells are a poor description. Most metals' empty p shells aren't projected on, so their neighbours' counts and shares take in part of that weight."]}, "run_times": {"this_property": ["Our DFT code, r²SCAN single point with density of states (18 atoms, 5×5×5 k-mesh, 10×10×10 k-mesh for the density of states): 19 s on 16 vCPUs (AMD EPYC)."]}}